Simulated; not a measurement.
{"formula": "AuF4", "space_group": "Fdd2", "property": "Bader charges", "method": {"name": "r²SCAN, with Bader's analysis of the density", "program": "our DFT code", "known_error": "In our tests on over 100 crystals, our DFT code's and VASP's mean charges of an element differed by 0.01 e in the median, and by about 0.3 e at most, in perchlorates, where our DFT code's match a calculation with all the electrons."}, "notes": ["A Bader charge is not an oxidation state: in a salt it's usually smaller, and in an alloy it also counts how the atoms share the space.", "Our own script averages the atoms' charges, and gives any maximum of the density on a bond between two like atoms of a non-metal or metalloid to those atoms.", "The values leave out spin–orbit coupling.", "The remaining notes are on the crystal's structure and ground state.", "r²SCAN can choose the wrong magnetic order, or give one to a crystal that really has none."], "caution": "The crystal's structure or ground state is in some doubt; see the notes after the results.", "values": {"mean_charges_e": {"Au": 1.92, "F": -0.48}, "mean_basin_volumes_Å3": {"Au": 13.3, "F": 14.0}}, "structure": {"cell": {"a": 9.63, "b": 10.308, "c": 5.6}, "sites": [["Au", "8a", 0, 0, 0], ["F", "16b", 0.115, 0.0765, 0.2564], ["F", "16b", 0.116, 0.0756, 0.7658]], "relaxed_in": "r²SCAN", "starting_structure": "a calculated one from the Alexandria database"}, "ground_state": {"method": "r²SCAN", "program": "our DFT code", "energy_above_hull_meV_per_atom": 39, "magnetic_order": "antiferromagnetic"}, "notes_on_the_results": {"notes": ["The remaining notes are on the crystal's structure and ground state.", "In its magnetic order, a distortion strains the crystal by up to 0.2% and shifts atoms by up to 0.01 Å, which is averaged out in the structure that is given.", "Without a U, the gap in r²SCAN of a compound with moments on an open d shell can be several times too narrow."]}, "run_times": {"this_property": ["Our DFT code, r²SCAN single point with Bader charges (20 atoms, 128 k-points, spin-polarised): 62 s on 16 vCPUs (AMD EPYC)."]}}